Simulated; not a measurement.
{"formula": "HfGe2", "space_group": "Cmcm", "property": "electron–phonon coupling and superconductivity", "method": {"name": "Harmonic phonons and their coupling to the electrons by linear response in PBEsol, with spin–orbit coupling, and then the isotropic Eliashberg equations, with an assumed μ* of 0.13, the conventional value (arXiv:cond-mat/9604124), which we take at the phonons' root mean square energy", "program": "dft", "known_error": "In our tests on 11 heavy superconductors it gave 0.4 to 3.4 times the measured transition temperatures, and typically 0.8 times."}, "notes": ["The mesh of phonons stands for a supercell 11 Å wide. The electrons' smearing of 0.4 eV, with which the phonons were calculated, can hide a weak charge-density wave. For the sums over the Fermi surface, the phonons and their coupling were interpolated onto a much denser mesh.", "The anisotropic transition temperature is from equations that let the gap vary over the Fermi surface, and follow the density of states away from the Fermi level.", "A transition temperature of zero means that none was found down to 0.1 K.", "It's in PBEsol since we don't run r²SCAN's linear response with spin–orbit coupling."], "caution": "Some of these results are doubtful; see the notes after them.", "values": {"electron_phonon_coupling_lambda": 0.35, "lambda_by_the_element_that_moves": {"Hf": 0.15, "Ge": 0.2}, "three_lowest_branches_share_of_lambda_percent": 20, "most_strongly_coupled_share_of_the_zone_that_gives_half_of_lambda_percent": 25, "superconducting_temperature_K": 0.0, "superconducting_temperature_at_other_mu_star_K": {"0.10": 0.29, "0.16": 0}, "superconducting_temperature_anisotropic_K": 0.11, "sommerfeld_coefficient_with_phonon_enhancement_mJ_per_K2_per_mol_of_formula_units": 2.9, "states_of_both_spins_at_fermi_level_per_eV_per_atom": 0.3, "plasma_energy_eV": 3.4, "root_mean_square_fermi_speed_1e6_m_per_s": 0.51, "coupling_weighted_logarithmic_mean_phonon_energy_meV": 16, "coupling_weighted_root_mean_square_phonon_energy_meV": 19, "lambda_times_mean_square_phonon_energy_meV2": 120, "phonon_energy_below_which_half_of_lambda_lies_meV": 16, "highest_phonon_energy_meV": 30}, "measured": ["Measured: superconducting temperature 2.2 K."], "structure": {"cell": {"a": 3.788, "b": 15.046, "c": 3.747}, "sites": [["Hf", "4c", 0, 0.1065, 0.25], ["Ge", "4c", 0, 0.4409, 0.25], ["Ge", "4c", 0, 0.7499, 0.25]], "relaxed_in": "r²SCAN", "starting_structure": "a measured one from the Crystallography Open Database"}, "ground_state": {"method": "r²SCAN", "program": "dft", "energy_above_hull_meV_per_atom": 0, "magnetic_order": "none"}, "notes_on_the_results": {"notes": ["The values aren't for the structure given, but for the one to which it relaxes again in PBEsol without spin–orbit coupling, where its volume is 2.2% smaller and its cell's proportions change by 2%.", "The density of states is averaged over much less than 0.1 eV, and a mean over that range differs from it.", "With an eighth of the points on the mesh for the Fermi surface, λ comes out within 1%. The density of states on the mesh for the Fermi surface is 7% above the converged one, so λ is probably about as much too high. The figure that is given for the states at the Fermi level is the converged one, and not the mesh's. There were 2 runs, in which the phonons' mesh, the k-points and the Fermi surface's mesh stood for supercells of the following widths. At 11, 34 and 90 Å, the Fermi surface wasn't well resolved, and λ was 0.35. The run at 11, 34 and 135 Å gave this result. The phonons' own mesh wasn't refined. The phonons were calculated directly at none of the wavevectors that would double the primitive cell, so an instability there could be missed."]}, "run_times": {"this_property": ["PBEsol single point, 2 runs (6 atoms): 3 s (100 k-points) and 7 s (896 k-points) on 4 vCPUs (AMD EPYC 9R45).", "PBEsol relaxation, 2 runs (6 atoms): 8 s (384 k-points, 6 steps) and 26 s (896 k-points, 5 steps) on 4 vCPUs.", "PBEsol+SOC DFPT electron–phonon coupling with its ground state, Boltzmann resistivity and Eliashberg equations, 2 runs (6 atoms, 405 k-points, 15-point q-mesh): 75 min (7,680-point fine k- and q-mesh) and 2.7 h (25,920-point fine k- and q-mesh) on 60 vCPUs.", "Together these used 239 vCPU-hours."]}}